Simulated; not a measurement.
{"formula": "LaAuZnGa2", "space_group": "I-4m2", "property": "optical response and colour of a metal", "method": {"name": "r²SCAN", "program": "dft", "known_error": "In our tests on 21 metals, its reflectance near 633 nm missed the measured one by 4 percentage points in the median, but by 19 to 28 in copper, TiN and AuAl₂, and in an earlier test by 38 in VN."}, "notes": ["The spectrum is that of independent particles, without local fields or spin–orbit coupling. The free electrons' damping isn't calculated, but taken as 0.1 eV. The transitions between bands are smeared by 0.1 eV, and their lifetimes, which would smooth peaks and dips, are left out.", "A reflectance is a flat surface's at normal incidence, and the colour is that of its mirror reflection in daylight. They and ε are means over polarisations. The film is free-standing and has that mean ε, and the sunlight is AM1.5G. The sphere is far smaller than the wavelength, and a value for a range is a mean over photon energy. The dip is the lowest clear local minimum from 390 to 750 nm, and its place is only rough.", "r²SCAN puts the filled d bands of Au too high, so any transitions from them begin too low, in a true metal by some tenths of an eV. r²SCAN misplaces the f levels of La, so the transitions from or to them are unreliable.", "The lowest plasmon is taken as the first energy at which ε₁ rises through zero with an ε₂ under 2, or under 5 if that zero is sharp. The strongest peak of energy loss can lie far higher. Over 8 eV ε₁ often grazes zero, so the plasmon can be many eV wide, and another zero could have counted. Its energy hasn't been tested against measurement."], "values": {"unscreened_plasma_energy_of_free_electrons_eV": 5.53, "least_unscreened_plasma_energy_over_polarisations_eV": 5.25, "polarisation_of_plasmon_and_onset": "along c", "lowest_plasmon_eV": 13.18, "interband_onset_eV": null, "reflectance_percent": {"450 nm": 52, "550 nm": 53, "633 nm": 50, "650 nm": 49}, "permittivity_at_633_nm": {"ε1": 3.2, "ε2": 17}, "dip_in_reflectance": {"wavelength_nm": 670, "reflectance_percent": 49}, "interband_ε2": {"0.5 eV": 39, "0.75 eV": 27, "1 eV": 22, "1.25 eV": 20, "1.5 eV": 15, "2 eV": 18, "3 eV": 11, "5 eV": 8.7}, "colour_CIELAB": {"L*": 77, "a*": -2, "b*": 0, "C*": 2}, "sunlight_absorbed_by_an_opaque_piece_percent": 41, "daylight_through_a_10_nm_film_percent": 25, "width_of_hyperbolic_range_eV": 0.0, "absorption_of_a_small_sphere_in_water_um2_per_um3": {"400 to 700 nm": 17, "700 to 1350 nm": 7.2}, "mean_interband_ε2_from_800_to_2500_nm": 23}, "structure": {"cell": {"a": 4.369, "c": 10.559}, "sites": [["La", "2a", 0, 0, 0], ["Au", "2c", 0, 0.5, 0.25], ["Zn", "2d", 0, 0.5, 0.75], ["Ga", "4e", 0, 0, 0.3822]], "relaxed_in": "r²SCAN", "starting_structure": "a calculated one from the Alexandria database"}, "ground_state": {"method": "r²SCAN", "program": "dft", "energy_above_hull_meV_per_atom": 10, "magnetic_order": "none"}, "notes_on_the_results": {"notes": ["The free electrons' plasma energy is 5.53 eV (5.3 across c and 6.0 along c). The plasmon is given for light polarised along c, where the crystal conducts best. That polarisation's ε₁ first rises through zero at 2.73 eV, but with an ε₂ of 11 that is too damped to count as a plasmon. The lowest zero that is sharp, or has little loss, is the plasmon at 13.18 eV.", "Up to 8 eV, the mean ε₂ of the transitions between bands has a local peak of 19 at 2.2 eV. For light polarised along c, the ε₂ of the transitions between bands is already over 1 at 0.3 eV, the lowest energy that is looked at, so no onset is given. A clear window, in which it stays under 1 just above the plasmon, is looked for only where the plasmon lies under 5 eV.", "At 633 nm, by axis, ε is 6.1 + 19i across c and −2.8 + 14i along c. Depending on the polarisation, it reflects 48% across c and 52% along c, a contrast of 3 points by the unrounded values.", "The absorption of a small sphere of it in water has no strong, clear peak between 0.5 and 5 eV, but rises to 59 μm² per μm³ by 5 eV. The sphere's plasmon needs ε₁ near −3.5 and a small ε₂.", "From 3.30 eV to 3.97 eV, ε₁ is negative for one polarisation and positive for another, and that is the widest of several such stretches. But to count as hyperbolic it has to be larger in size than ε₂ in both, and no such range is 0.05 eV wide. Within that stretch it comes nearest at 3.61 eV, where ε is 1.4 + 11i across c and −1.3 + 11i along c."]}, "run_times": {"this_property": ["r²SCAN single point with independent-particle optics (5 atoms, 576 k-points, 77 bands, k·p interpolation between the k-points): 65 s on 4 vCPUs (AMD EPYC)."]}}